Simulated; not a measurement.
{"formula": "Na2CrNpSe4", "space_group": "P2/m", "property": "magnetic ground state among collinear orders", "method": {"name": "r²SCAN", "program": "dft", "known_error": "On compounds of Ce, Yb and the actinides in our tests, it told rightly whether a magnet has a net moment or is an antiferromagnet in 29 of 41, and gave moments to 30 of 43 that have no magnetic order."}, "notes": ["The moments are spins alone, and a site's is that within a sphere whose radius is about 0.4 of its atom's shortest bond.", "A label such as Se1 counts that element's sites, in the structure's order.", "The values with spin–orbit coupling rest on a further run, with no atom moved and the spins started along c. All the others leave it out. A small change in an actinide's spin doesn't show that the coupling matters little.", "The polarisation is averaged over about 0.1 eV.", "A partly filled 5f shell has several states in r²SCAN, and a calculation can end in one that is up to 0.1 eV per atom above the lowest, with another gap and another ranking of the magnetic orders.", "The moments on neptunium are the spins alone, without the orbital moment, which opposes the spin and is usually as large or larger. The real moments on neptunium, and their order, may be quite different, or they may vanish.", "Without a U, r²SCAN can turn an insulating sulfide or selenide with moments into a metal, as r²SCAN did GaV₄S₈ in our tests, though most such metals had no gap in HSE06 either.", "r²SCAN can give a metal moments that are too large, or that the real one lacks, and can choose the wrong order."], "caution": "Some of these results are doubtful; see the notes after them.", "values": {"magnetic_order": "ferromagnetic", "kind_of_order_is_decided_in_this_method": true, "net_moment_μB_per_formula_unit": 7.0, "magnetisation_T": 0.43, "site_moments_μB": {"Cr": 3.28, "Np": 3.53, "Se1": -0.11, "Se2": -0.08}, "spin_polarisation_at_fermi_level_percent": 100, "whole_band_gap_of_the_insulating_spin_eV": 2.46, "with_spin_orbit": {"sizes_of_spin_moments_μB": {"Cr": 3.31, "Np": 3.36}, "net_spin_moment_μB_per_formula_unit": 6.87}, "without_it_on_the_same_k_points": {"sizes_of_spin_moments_μB": {"Cr": 3.29, "Np": 3.53}, "net_spin_moment_μB_per_formula_unit": 7.0}, "list_of_orders": [{"order": "parallel spins", "energy_meV_per_magnetic_atom": 0}, {"order": "spins opposed in none of the Cr–Np pairs at 3.96 Å and all at 7.33 Å", "energy_meV_per_magnetic_atom": 4.9}, {"order": "spins opposed in half of the Cr–Np pairs at 3.96 Å, half at 7.33 Å and all of the Cr–Cr pairs at 7.34 Å", "energy_meV_per_magnetic_atom": 13.9}, {"order": "Cr opposed to Np (spins opposed in all of the Cr–Np pairs at 3.96 Å and all at 7.33 Å)", "energy_meV_per_magnetic_atom": 46}]}, "structure": {"cell": {"a": 6.825, "b": 4.025, "c": 7.343, "beta": 108.47}, "sites": [["Na", "1a", 0, 0, 0], ["Na", "1e", 0.5, 0.5, 0], ["Cr", "1f", 0, 0.5, 0.5], ["Np", "1g", 0.5, 0, 0.5], ["Se", "2m", 0.2147, 0, 0.7145], ["Se", "2n", 0.2361, 0.5, 0.2686]], "relaxed_in": "r²SCAN", "starting_structure": "a calculated one from the Alexandria database"}, "ground_state": {"method": "r²SCAN", "program": "dft", "energy_above_hull_meV_per_atom": 71}, "notes_on_the_results": {"notes": ["By their coarse meshes of k-points, the list's energies can be several meV off.", "This is the lowest state found from ten collinear starts. The list's distances and energies, per Cr or Np atom, are from rougher runs with fewer k-points, on the structure relaxed from parallel spins. With the full k-points, and relaxed only where that promised a gain, the best other state lies 4.7 meV per Cr or Np atom higher. The list leaves out further states, from +15.6 up.", "It is a half-metal, with its gap in the minority spin. r²SCAN puts the filled 5f levels of neptunium too high and the empty ones too low, which can close a gap, and then makes its magnetic order and spin polarisation unreliable."]}}